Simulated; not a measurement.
{"formula": "ZrTi2PdO", "space_group": "I4/mcm", "property": "phonon-limited electrical resistivity", "method": {"name": "An attempt at harmonic phonons and their coupling to each spin's electrons by linear response in PBEsol, without spin–orbit coupling", "program": "dft", "known_error": "It leaves out magnons and disorder of the spins, and in our tests it gave 0.24 to 0.79 times the measured resistivities of seven magnets that are ordered at 300 K, and Fe's current a polarisation of 21%, against 77% measured in a film (arXiv:2412.20531)."}, "notes": ["It's in PBEsol since we don't run r²SCAN's linear response on magnets."], "caution": "The crystal's structure or ground state is in some doubt; see the notes after the results.", "values": {"resistivity_300K_microohm_cm": null}, "structure": {"cell": {"a": 5.645, "c": 9.234}, "sites": [["Zr", "4a", 0, 0, 0.25], ["Ti", "8h", 0.1852, 0.6852, 0], ["Pd", "4b", 0, 0.5, 0.25], ["O", "4c", 0, 0, 0]], "relaxed_in": "r²SCAN", "starting_structure": "a calculated one, made by putting other elements into a structure from the Materials Project or the Crystallography Open Database and relaxing it with the learned potential PET-OMat"}, "ground_state": {"method": "r²SCAN", "program": "dft", "energy_above_hull_meV_per_atom": 15, "magnetic_order": "antiferromagnetic"}, "notes_on_the_results": {"notes": ["No value is given. PBEsol loses its moments, so the response would be of another state than the ground state's. Either state may be the real one.", "The remaining notes are on the crystal's structure and ground state.", "DFT often gives a metal weak moments that the real one lacks, so this one's may not be real."]}, "run_times": {"this_property": ["PBEsol single point, 2 runs (20 atoms): 37 s (36 k-points, spin-polarised) and 46 s (300 k-points) on 4 vCPUs (Intel Xeon).", "PBEsol single point (20 atoms, 300 k-points, spin-polarised): 43 s on 16 vCPUs (Intel Xeon).", "PBEsol relaxation (20 atoms, 128 k-points, 5 steps): 17 s on 16 vCPUs (Intel Xeon).", "Together these used 22 vCPU-minutes."]}}